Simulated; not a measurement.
{"formula": "CuIn2", "space_group": "Fddd", "property": "relaxed structure and formation energy", "method": {"name": "r²SCAN", "program": "dft", "known_error": "On alloys and other crystals with few anions or none in our tests, it missed measured formation enthalpies by 0.05 eV per atom and volumes by 1.5% on average. Its competing phases and elements may have used any of our builds. Put on one zero, their energies agreed within 0.13 meV per atom in nine of ten, but about one magnetic run in fifty ended in another state."}, "notes": ["A learned potential took the relaxation's first steps, and DFT finished it. No distortion of lower symmetry was looked for, except any that an order of spins or orbitals brings, so the crystal may be unstable against one.", "The hull is built from a list of measured and predicted phases of these elements, in the same method. Most of those were relaxed by a learned potential and then loosely by DFT, which in a few left the potential's cell as it was.", "In our tests the cohesive energies of 22 transition metals missed by 0.4 eV per atom on average, and a compound carries its elements' errors in proportion.", "The states at the Fermi level are averaged over about 0.1 eV.", "A label such as In1 counts that element's sites, in the structure's order.", "The formation energy is relative to fcc Cu and tetragonal In."], "values": {"formation_energy_eV_per_atom": -0.016, "energy_above_hull_meV_per_atom": 62, "cohesive_energy_eV_per_atom": 2.91, "band_gap_eV": 0.0, "states_at_fermi_level_per_eV_per_atom": 0.32, "unenhanced_sommerfeld_coefficient_mJ_per_K2_per_mol_of_atoms": 0.75, "density_g_per_cm3": 8.23, "volume_Å3_per_atom": 19.71, "magnetic_order": "none", "dimensions_of_bonding": 3, "is_polar": false, "nearest_neighbours_Å": {"Cu–In": 2.7}, "neighbours": {"Cu": "8 In at 2.70 to 2.88 Å and 2 Cu at 2.81 Å", "In1": "4 Cu (2 at 2.70 and 2 at 2.75 Å) and 11 In at 3.19 to 3.62 Å", "In2": "4 Cu (2 at 2.85 and 2 at 2.88 Å) and 11 In at 2.99 to 3.62 Å"}, "lowest_mixture_of_other_formulas": [{"formula": "CuIn", "space_group": "P6/mmm", "share_of_atoms": 0.667, "formation_energy_eV_per_atom": -0.061, "structure_is_from": "Alexandria"}, {"formula": "In", "space_group": "Cmce", "share_of_atoms": 0.333, "formation_energy_eV_per_atom": -0.019, "lies_below_the_elements_reference": true, "structure_is_by_analogy": true}], "energy_above_that_mixture_meV_per_atom": 31}, "structure": {"origin_choice": 2, "cell": {"a": 5.499, "b": 9.778, "c": 17.595}, "sites": [["Cu", "16g", 0.125, 0.125, 0.2522], ["In", "16f", 0.125, 0.2882, 0.125], ["In", "16g", 0.125, 0.125, 0.5399]], "relaxed_in": "r²SCAN", "before_relaxation": {"source": "a calculated one from the Open Quantum Materials Database", "space_group": "Fddd", "origin_choice": 2, "cell": {"a": 5.567, "b": 9.769, "c": 18.068}, "sites": [["Cu", "16g", 0.125, 0.125, 0.2511], ["In", "16f", 0.125, 0.2907, 0.125], ["In", "16g", 0.125, 0.125, 0.5409]]}}, "notes_on_the_results": {"notes": ["The crystal lies 62 meV per atom above another structure of this formula, one built by analogy with a form of AuIn₂, in space group Fm-3m. That structure has a formation energy of −0.078 eV per atom and 20.6 Å³ per atom, and is listed with 3 atoms in its primitive cell. On its own mesh of k-points, that structure's gap is zero in r²SCAN.", "No lower state came from starting with parallel spins."]}, "run_times": {"relaxation_and_ground_state": ["The learned potential PET-MAD, first guess at the structure, which DFT may not use (12 atoms): 22 s on 4 vCPUs (Intel Xeon).", "r²SCAN single point, 4 runs (12 atoms): from 18 s (160 k-points, light settings) to 30 s (160 k-points, spin-polarised, light settings) on 4 vCPUs (Intel Xeon), summing to 99 s.", "r²SCAN single point (12 atoms, 384 k-points): 18 s on 16 vCPUs (Intel Xeon).", "r²SCAN relaxation, 2 runs (12 atoms, 5 steps): 17 s (192 k-points) and 29 s (384 k-points) on 16 vCPUs (Intel Xeon).", "r²SCAN single point with band energies (12 atoms, 192 k-points, bands at 200 k-points): 9 s on 16 vCPUs (AMD EPYC).", "Together these used 28 vCPU-minutes."]}}